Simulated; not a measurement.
{"formula": "ZnAl2GeN4", "space_group": "I-42m", "property": "Pockels effect", "method": {"name": "r²SCAN perturbation theory for χ⁽²⁾, the Raman tensors, the Born charges and the vibrations at Γ, in a clamped cell at 0 K and at low optical frequency", "program": "The DFT code for the response and the vibrations for the crystal's structure, with our own scripts for combining those by Veithen, Gonze and Ghosez's formula", "known_error": "In our tests on ten bulk crystals with gaps over 1.5 eV in r²SCAN, a main entry was typically 16% from the measured one and 0.6 to 1.3 times it, but three or four times off against films of AlN and GaN, and other entries were rougher."}, "notes": ["r is in Voigt's notation, with x, y and z along a, b and c. Symmetry gives the entries that aren't listed, and all change sign in the inverted crystal.", "Each largest value is over all polarisations of the light and directions of the field. The field's sense, which isn't given, is the one that makes r positive, and its parts' signs follow that.", "A field E changes the refractive index n by −n³rE/2.", "The remaining notes are on the crystal's structure and ground state.", "The gap in r²SCAN is typically 20 to 30% too narrow, by our tests."], "values": {"largest_r_pm_per_V": 0.17, "largest_n3r_pm_per_V": 1.82, "largest_n3r_over_the_permittivity_along_the_field_pm_per_V": 0.21, "of_the_largest_r": {"light_polarised": "at θ = 49° from z and φ = 45° from x", "field": "at θ = 68° from z and φ = 45° from x", "electrons_part_pm_per_V": -0.47, "ions_part_pm_per_V": 0.64, "clamped_permittivity_along_the_field": 8.81, "vibrations_that_give_most": [{"frequency_cm-1": 669, "part_pm_per_V": 0.32, "kinetic_energy": "71% on N and 27% on Al"}, {"frequency_cm-1": 553, "part_pm_per_V": 0.2, "kinetic_energy": "66% on N and 28% on Al"}]}, "r_pm_per_V": {"r41": -0.16, "r63": -0.11}, "electrons_parts_pm_per_V": {"r41": 0.41, "r63": 0.41}, "ions_parts_pm_per_V": {"r41": -0.57, "r63": -0.52}, "refractive_indices_for_light_polarised": {"across c": 2.209, "along c": 2.206}}, "structure": {"cell": {"a": 4.462, "c": 8.725}, "sites": [["Zn", "2a", 0, 0, 0], ["Al", "4d", 0, 0.5, 0.25], ["Ge", "2b", 0, 0, 0.5], ["N", "8i", 0.2334, 0.2334, 0.3693]], "relaxed_in": "r²SCAN", "starting_structure": "a calculated one from the Alexandria database"}, "ground_state": {"method": "r²SCAN", "program": "dft", "energy_above_hull_meV_per_atom": 9, "magnetic_order": "none"}, "notes_on_the_results": {"notes": ["The electrons' response keeps r²SCAN's own gap, which is about 3.4 eV on its k-mesh, though a mesh can miss the band edges. The cell is clamped, as above its acoustic resonances, so the part that a piezoelectric strain adds is left out.", "The product n³r is largest for about the same light and field as r.", "The ratio of n³r to the clamped permittivity along the field is largest for about the same light and field as r.", "The largest r is a small remainder of larger parts that nearly cancel, so in proportion it's less sure than usual, and may depend much on the structure.", "The structure was relaxed with older ones."]}, "run_times": {"this_property": ["r²SCAN DFPT Γ-point phonons, permittivity and Born charges with their ground state (8 atoms, 5×5×5 k-mesh, further k-points of its own for the field's response): 25 s on 16 vCPUs (Intel Xeon).", "r²SCAN DFPT Raman tensors and χ⁽²⁾ with their ground state (8 atoms, 4×4×4 k-mesh, further k-points of its own for the field's response): 96 s on 16 vCPUs (Intel Xeon).", "Together these used 32 vCPU-minutes."]}}